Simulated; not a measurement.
{"formula": "ScHfCuZn", "space_group": "P4mm", "property": "relaxed structure and formation energy", "method": {"name": "r²SCAN", "program": "dft", "known_error": "On alloys and other crystals with few anions or none in our tests, it missed measured formation enthalpies by 0.05 eV per atom and volumes by 1.5% on average. Its competing phases and elements may have used any of our builds. Put on one zero, their energies agreed within 0.13 meV per atom in nine of ten, but about one magnetic run in fifty ended in another state."}, "notes": ["A learned potential took the relaxation's first steps, and DFT finished it. No distortion of lower symmetry was looked for, except any that an order of spins or orbitals brings, so the crystal may be unstable against one.", "The values with spin–orbit coupling rest on a further run, with no atom moved. All the others leave it out.", "The hull is built from a list of measured and predicted phases of these elements, in the same method. Most of those were relaxed by a learned potential and then loosely by DFT, which in a few left the potential's cell as it was.", "In our tests the cohesive energies of 22 transition metals missed by 0.4 eV per atom on average, and a compound carries its elements' errors in proportion.", "The states at the Fermi level are averaged over about 0.1 eV.", "The formation energy is relative to hcp Sc (ferromagnetic in r²SCAN, unlike the real metal; the moments lower that metal by about 40 meV per Sc atom), hcp Hf, fcc Cu and hcp Zn.", "Our list of phases has no other structure of this formula, so none was compared.", "This is the lowest state found from seven collinear starts."], "structure": {"cell": {"a": 3.231, "c": 6.697}, "sites": [["Sc", "1a", 0, 0, 0], ["Hf", "1a", 0, 0, 0.4842], ["Cu", "1b", 0.5, 0.5, 0.2471], ["Zn", "1b", 0.5, 0.5, 0.7384]], "relaxed_in": "r²SCAN", "before_relaxation": {"source": "a calculated one from the Alexandria database", "space_group": "P4mm", "cell": {"a": 3.235, "c": 6.803}, "sites": [["Sc", "1a", 0, 0, 0], ["Hf", "1a", 0, 0, 0.4853], ["Cu", "1b", 0.5, 0.5, 0.2443], ["Zn", "1b", 0.5, 0.5, 0.7406]]}}, "values": {"formation_energy_eV_per_atom": -0.233, "energy_above_hull_meV_per_atom": 59, "cohesive_energy_eV_per_atom": 4.17, "band_gap_eV": 0.0, "states_at_fermi_level_per_eV_per_atom": 0.84, "unenhanced_sommerfeld_coefficient_mJ_per_K2_per_mol_of_atoms": 1.98, "density_g_per_cm3": 8.37, "volume_Å3_per_atom": 17.48, "magnetic_order": "none", "formation_energy_with_spin_orbit_eV_per_atom": -0.234, "band_gap_with_spin_orbit_eV": 0.0, "states_at_fermi_level_with_spin_orbit_per_eV_per_atom": 0.85, "dimensions_of_bonding": 3, "is_polar": true, "nearest_neighbours_Å": {"Hf–Cu": 2.78, "Sc–Cu": 2.82, "Hf–Zn": 2.85}, "neighbours": {"Sc": "4 Cu at 2.82 Å, 4 Zn at 2.88 Å, 4 Sc at 3.23 Å and 2 Hf at 3.24 and 3.45 Å", "Hf": "4 Cu at 2.78 Å, 4 Zn at 2.85 Å, 4 Hf at 3.23 Å and 2 Sc at 3.24 and 3.45 Å", "Cu": "4 Hf at 2.78 Å, 4 Sc at 2.82 Å, 4 Cu at 3.23 Å and 1 Zn at 3.29 Å", "Zn": "4 Hf at 2.85 Å, 4 Sc at 2.88 Å, 4 Zn at 3.23 Å and 1 Cu at 3.29 Å"}, "lowest_mixture_of_other_formulas": [{"formula": "ScZn", "space_group": "Pm-3m", "share_of_atoms": 0.5, "formation_energy_eV_per_atom": -0.407, "structure_is_from": "the Materials Project"}, {"formula": "Hf7Cu10", "space_group": "Cmce", "share_of_atoms": 0.327, "formation_energy_eV_per_atom": -0.19, "structure_is_from": "the Materials Project"}, {"formula": "Hf2Cu", "space_group": "I4/mmm", "share_of_atoms": 0.173, "formation_energy_eV_per_atom": -0.153, "structure_is_from": "the Materials Project"}], "energy_above_that_mixture_meV_per_atom": 59}, "run_times": {"relaxation_and_ground_state": ["The learned potential PET-MAD, first guess at the structure, which DFT may not use (4 atoms): 17 s on 4 vCPUs (AMD EPYC).", "r²SCAN single point, 10 runs: from 6 s (4 atoms, 486 k-points, light settings) to 43 s (8 atoms, 256 k-points, spin-polarised, light settings) on 4 vCPUs (AMD EPYC), summing to 2.9 min.", "r²SCAN relaxation (4 atoms, 512 k-points, 6 steps): 15 s on 4 vCPUs (AMD EPYC).", "r²SCAN relaxation, 5 runs (4 atoms, 3,072 k-points): from 20 s (6 steps) to 1.8 min (spin-polarised, 7 steps) on 16 vCPUs (AMD EPYC), summing to 5.0 min.", "r²SCAN single point with band energies (4 atoms, 576 k-points, bands at 277 k-points): 18 s on 4 vCPUs (AMD EPYC).", "r²SCAN single point with density of states (4 atoms, 2,000 k-points): 23 s on 4 vCPUs (AMD EPYC).", "r²SCAN+SOC single point with density of states (4 atoms, 2,000 k-points): 19 s on 16 vCPUs (AMD EPYC).", "Together these used 1.7 vCPU-hours."]}}